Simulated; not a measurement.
{"formula": "NbVMoFe", "space_group": "F-43m", "property": "orbital make-up of the electronic states", "method": {"name": "r²SCAN, with Löwdin's projections of the states", "program": "our DFT code", "known_error": "In our tests on 61 crystals, our DFT code and VASP agreed within 0.05 eV on a centre and 1 point on a share nine times in ten, but another choice of orbitals often changes a share by 10 to 60% of itself, and typically moves a centre by 0.1 eV, or by 0.3 for an early metal's d and 0.7 for a metal's p."}, "notes": ["Our DFT code projects the states on free atoms' orbitals, made orthogonal by Löwdin's method, and our own script averages over energy, so counts and shares are approximate.", "A shell's centre is the mean energy of the middle 80% of its filled states, over all its element's atoms, and its marks are the means around their 10% and 90% points. Its count includes its share of the bonds, so a formally empty shell has one too.", "Energies are from the Fermi level, and states are counted down to −12 eV, or −17 for Nb 4d, V 3d and Mo 4d. A shell may have gaps between its marks, so its centre is a mean and needn't be a level. Weight in a distant band can pull a mark far out, and the centre too.", "Densities of states are of both spins, and are converged to about 5%, except beside narrow peaks and in dips. Those at the Fermi level are averaged over about 0.1 eV, so beside a steep edge they take in its tail.", "The rest of the states lies in shells that aren't named, such as most elements' outer s, or in no orbital, as between the atoms. Most metals' empty p shells aren't projected on, so their neighbours' counts and shares take in part of that weight.", "The remaining notes are on the crystal's structure and ground state.", "r²SCAN puts the magnetic metals Cr, Fe and Co too low in energy beside many of their compounds, so one that has been made can seem unstable, most of all where that element is among its competing phases.", "r²SCAN can give a metal moments that are too large, or that the real one lacks, and can choose the wrong order."], "values": {"filled_shells": {"Nb 4d": {"electrons_per_atom": 4.3, "centre_eV": -2.55, "lower_mark_eV": -4.4, "upper_mark_eV": -0.8}, "V 3d": {"electrons_per_atom": 3.8, "centre_eV": -1.95, "lower_mark_eV": -3.8, "upper_mark_eV": -0.6}, "Mo 4d": {"electrons_per_atom": 5.5, "centre_eV": -2.34, "lower_mark_eV": -4.2, "upper_mark_eV": -1.0}, "Fe 3d": {"electrons_per_atom": 6.7, "centre_eV": -2.68, "lower_mark_eV": -4.0, "upper_mark_eV": -0.9}}, "states_at_the_fermi_level_per_eV_per_atom": 0.58, "mean_states_per_eV_per_atom_in_ranges_from_the_fermi_level": {"−1.5 to 0 eV": 1.06, "−0.3 to 0 eV": 0.55, "0 to 0.3 eV": 0.69, "0 to 1.5 eV": 1.09}, "shares_at_the_fermi_level_percent": {"V 3d": 26, "Fe 3d": 23, "Nb 4d": 23, "Mo 4d": 14, "the rest": 14}, "states_at_the_fermi_level_per_eV_per_atom_of_its_element": {"Nb 4d": 0.53, "V 3d": 0.6, "Mo 4d": 0.33, "Fe 3d": 0.54}}, "structure": {"cell": {"a": 6.177}, "sites": [["Nb", "4a", 0, 0, 0], ["V", "4b", 0.5, 0.5, 0.5], ["Mo", "4c", 0.25, 0.25, 0.25], ["Fe", "4d", 0.75, 0.75, 0.75]], "relaxed_in": "r²SCAN", "starting_structure": "a calculated one from the Alexandria database"}, "ground_state": {"method": "r²SCAN", "program": "our DFT code", "energy_above_hull_meV_per_atom": 118, "magnetic_order": "ferrimagnetic"}, "notes_on_the_results": {"notes": ["Within 1.5 eV of the Fermi level the density of states, per eV and atom and averaged over about 0.1 eV, is highest (2.00) at +1.40 eV. Within 1.5 eV of the Fermi level it is lowest (0.55) at −0.20 eV."]}, "run_times": {"this_property": ["Our DFT code, r²SCAN single point with density of states (4 atoms, 10×10×10 k-mesh, 18×18×18 k-mesh for the density of states, spin-polarised): 83 s on 4 vCPUs (Intel Xeon)."]}}